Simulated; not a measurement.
{"formula": "ZrFeCo", "space_group": "Imma", "property": "magnetic moments under pressure", "method": {"name": "r²SCAN, from cells of slightly less and more volume with the shape and atoms relaxed, at 0 K", "program": "dft", "known_error": "In our tests of r²SCAN on three strongly magnetic metals, the net moment's fall with pressure was within 12% of the measured one in two of them, but three times too small in YFe₂, and in 29 crystals whose d ln m/d ln V was 1 or more, another meta-GGA found no magnetic order in half, and typically differed by a factor of two in the rest."}, "notes": ["The remaining notes are on the crystal's structure and ground state.", "r²SCAN puts the magnetic metals Cr, Fe and Co too low in energy beside many of their compounds, so one that has been made can seem unstable, most of all where that element is among its competing phases.", "r²SCAN can give a metal moments that are too large, or that the real one lacks, and can choose the wrong order."], "values": {"log_moment_slope_with_log_volume": 1.38, "hydrostatic_bulk_modulus_GPa": 147}, "structure": {"cell": {"a": 4.907, "b": 5.125, "c": 6.894}, "sites": [["Zr", "4e", 0, 0.25, 0.6227], ["Fe", "4c", 0.25, 0.25, 0.25], ["Co", "4a", 0, 0, 0]], "relaxed_in": "r²SCAN", "starting_structure": "a calculated one from the Materials Project"}, "ground_state": {"method": "r²SCAN", "program": "dft", "energy_above_hull_meV_per_atom": 47, "magnetic_order": "ferrimagnetic"}, "notes_on_the_results": {"notes": ["With 2% less and more volume (steps of 0.02 in ln V), and the shape and atoms relaxed, in the same magnetic order, the pressure changes by +3.05 and −2.81 GPa, which is a bulk modulus of 147 GPa. Each 1% of volume changes a by 0.37%, b by 0.34% and c by 0.29%.", "The integral of the spin density's size, which is 1.71 μB per atom, changes by −2.79% when squeezed and by +2.75% when stretched, so d ln m/d ln V is 1.38. The net moment changes by −0.061 and +0.059 μB per formula unit."]}, "run_times": {"this_property": ["r²SCAN relaxation in a fixed cell, 5 runs (6 atoms, 10×10×10 k-mesh, spin-polarised): from 14 s to 26 s (both of those: 3 steps) on 16 vCPUs (AMD EPYC), summing to 92 s.", "r²SCAN relaxation in a fixed cell (6 atoms, 10×10×10 k-mesh, spin-polarised, 3 steps): 4 s on one H100 GPU.", "Together these used 25 vCPU-minutes and 4 s of an H100."]}}